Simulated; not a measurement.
{"material": "Cd(0001) on SiO₂(101) (α-cristobalite structure)", "family": "metal films on oxides and halides", "design": {"metal": "Cd(0001)", "substrate": "cristobalite-SiO2(101)"}, "interface": "Cd(0001) on SiO₂(101) (α-cristobalite structure)", "metal_structure": "hcp", "model": "A clean film on a clean face, at 0 K. It is strained to a common cell with at least six of its atoms to a layer, and never to a smaller one or a multiple of that, even where the two lattices match, so it usually meets the face at many different sites. The work of adhesion is the work to part them, or twice the metal's surface energy if that is less. The contact angle follows from it by the Young–Dupré equation.", "method": "r²SCAN+rVV10 with PAW, in the DFT code. The learned potential PET-MAD searched for the face's reconstruction and the film's placing, and DFT relaxed the lowest that it found, with the ceramic's lower half held and the film's outer layers rigid. There is no dipole correction. The search had left different reconstructions on the slab's top and its underside, and the film was laid on each. The first is the top's, and the second is the underside's, copied to the top. The work is counted from the more stable interface, which is the second, to the lower of the two bare slabs and of the two free films. The structures, the distances and the work before the sides relax are that interface's. The ceramic's surface energy is that of a slab with the lower of those two reconstructions on both sides, by r²SCAN+rVV10, with its own PAW datasets and a smooth cutoff centred on 540 eV. The metal's surface energy is for the film's own strain, by r²SCAN+rVV10, with its own PAW datasets and a smooth cutoff centred on 390 eV. The crystal was strained in the plane as the film is, and its planes' spacing was relaxed. A slab of eight such planes, with one cell in the plane and so no room to reconstruct, was relaxed along its normal, and counted from that crystal. Left free, its planes had moved sideways by under 0.5 Å. With no strain that method gives 0.46 J/m², against 0.46 at 450 eV in the DFT code. Each material's crystal and the ceramic's surface energy were calculated once beforehand, and aren't among this design's timed runs. The crystals are from the DFT code.", "check_against_measurements": {"summary": "The work of adhesion was compared with published wetting, mostly read at second hand (Harding 1970, Ogino 1973, Li 1992, Gladkikh 2015, and others). Nearly all is of liquid drops, whose works were divided by 0.78, the median ratio of the liquids' measured tensions to the calculated surface energies. On 46 pairs, changes were 0.73 J/m² off, against 0.84 for predicting none, but changes of substrate alone were no better than predicting none, and Fe, Co and Ni on silica came out about 1 J/m² too low. So the least change is supported only for a change of metal. A single contact angle, fitted to all pairs, does better, at 0.60. Pairs that reacted in the laboratory were left out, though some are allowed here, such as Ti on MgO. The angle was not scored, and the height and the barrier are unchecked. Three pairs that were found later, on Y₂O₃ and BaTiO₃, were missed by 0.4 to 0.6 J/m², and leave those figures nearly as they are. Only 16 of the listed crystals were compared, so the rest are unchecked, as are films of Sb, Bi and compounds.", "properties": {"work of adhesion": {"bar": "missed, with an error in a change of 0.73 J/m² where at most 0.45 was allowed, and 73% of signs right where 80% were needed", "least_change_taken_as_resolved": "0.8 J/m²"}}, "failed": {"a work of adhesion's change between two substrates": "an error in a change of 0.68 J/m², against a bar of 0.45 and 0.60 for predicting no change"}}, "caution": "Some of these results are doubtful; see the notes after them.", "work_of_adhesion_J_per_m2": null, "work_to_part_J_per_m2": null, "work_to_part_before_sides_relax_J_per_m2": null, "work_to_part_by_PET_MAD_J_per_m2": null, "given_back_as_sides_relax_J_per_m2": null, "contact_angle_degrees": null, "metal_surface_energy_J_per_m2": 0.44, "ceramic_surface_energy_mean_of_both_faces_J_per_m2": 0.78, "first_layer_above_highest_ceramic_atom_angstrom": null, "first_layer_to_nearest_ceramic_atom": null, "in_the_top_angstrom_of_a_cell_of_the_bare_face": "1 O, for the reconstruction under the film", "area_angstrom2": 40.8, "film_principal_strains": [-0.0477, -0.0641], "angle_as_laid_between_film_shortest_in_plane_bond_and_face_shortest_repeat_degrees": 29.6, "k_mesh": [5, 3, 1], "electron_barrier_with_HSE06_edges_eV": null, "ceramic_HSE06_gap_on_its_mesh_eV": 7.63, "barrier_range_over_the_middle_atoms_eV": null, "barrier_definition": "The bulk's HSE06 conduction edge, lined up on the electrostatic potential at the slab's middle atoms, less the slab's r²SCAN+rVV10 Fermi level. The range is the span of those atoms' line-ups. That span is between single sites of a thin, relaxed slab, and isn't the mean's error. In 173 test designs the innermost atoms alone moved the mean by at most about 0.25 eV.", "crystals": ["SiO₂ is indexed in P41212, with a = 4.897 Å, c = 6.746 Å, as DFT relaxed it. It started from the Crystallography Open Database's entry 9009686, which PET-MAD relaxed first."], "structure_relaxed_by_PET_MAD": {"cell_angstrom": [[0.0, 4.897, 0.0], [-8.336, 0.0, 0.0], [0.0, 0.0, 38.445]], "elements": ["O", "O", "Si", "O", "Si", "O", "O", "Si", "O", "Si", "O", "O", "O", "O", "Si", "O", "Si", "O", "O", "Si", "O", "Si", "O", "O", "O", "O", "Si", "O", "Si", "O", "O", "Si", "O", "Si", "O", "O", "O", "O", "Si", "O", "Si", "O", "O", "Si", "O", "Si", "O", "O", "Cd", "Cd", "Cd", "Cd", "Cd", "Cd", "Cd", "Cd", "Cd", "Cd", "Cd", "Cd", "Cd", "Cd", "Cd", "Cd", "Cd", "Cd", "Cd", "Cd", "Cd", "Cd", "Cd", "Cd"], "positions_angstrom": [[-5.527, 2.805, 5.5], [-7.74, 1.498, 6.55], [-0.417, 0.959, 7.697], [-0.844, 4.324, 7.425], [-4.929, 3.761, 6.72], [-5.401, 0.38, 6.678], [-5.673, 2.808, 7.857], [-6.161, 1.785, 6.639], [-1.748, 1.863, 7.692], [-2.122, 3.423, 7.845], [-3.333, 3.756, 6.838], [-7.99, 1.087, 9.103], [-2.543, 3.732, 9.364], [-5.753, 1.016, 10.438], [-7.338, 0.741, 10.53], [-7.6, 4.087, 10.88], [-2.906, 3.867, 10.928], [-3.278, 0.513, 11.217], [-4.184, 2.96, 11.312], [-4.594, 1.408, 11.488], [-8.035, 1.65, 11.67], [-0.061, 3.191, 11.965], [-1.648, 3.438, 11.833], [-5.128, 1.145, 13.0], [-7.962, 3.576, 13.476], [-3.062, 1.015, 14.636], [-4.648, 0.766, 14.48], [-4.969, 4.113, 14.81], [-0.146, 3.857, 14.969], [-0.542, 0.511, 15.179], [-1.447, 2.969, 15.34], [-1.815, 1.417, 15.559], [-5.445, 1.651, 15.579], [-5.709, 3.203, 15.914], [-7.286, 3.494, 15.995], [-2.194, 1.233, 17.131], [-5.106, 3.529, 17.384], [-1.445, 1.252, 19.674], [-2.644, 0.93, 18.628], [-3.012, 4.271, 18.83], [-6.927, 4.171, 19.841], [-7.421, 0.312, 18.653], [-7.712, 2.78, 19.85], [-8.189, 1.267, 19.757], [-3.92, 1.833, 19.056], [-4.34, 3.366, 18.771], [-5.356, 3.882, 19.947], [-7.578, 0.303, 20.993], [-3.042, 4.987, 23.218], [-1.637, 7.441, 23.529], [-5.742, 4.973, 24.43], [-4.509, 7.413, 23.59], [-8.448, 4.951, 23.298], [-7.289, 7.42, 24.498], [-4.139, 6.105, 27.371], [-2.957, 8.565, 26.268], [-7.098, 6.084, 27.273], [-5.659, 8.527, 27.188], [-1.466, 6.104, 26.307], [-8.625, 8.565, 27.38], [-2.91, 5.177, 30.16], [-1.52, 7.626, 30.16], [-5.688, 5.177, 30.16], [-4.299, 7.626, 30.16], [-8.467, 5.177, 30.16], [-7.078, 7.626, 30.16], [-4.299, 5.993, 32.945], [-2.91, 8.442, 32.945], [-7.078, 5.993, 32.945], [-5.688, 8.442, 32.945], [-1.52, 5.993, 32.945], [-8.467, 8.442, 32.945]]}, "structure_relaxed_by_DFT": {"cell_angstrom": [[0.0, 4.897, 0.0], [-8.336, 0.0, 0.0], [0.0, 0.0, 38.445]], "elements": ["O", "O", "Si", "O", "Si", "O", "O", "Si", "O", "Si", "O", "O", "O", "O", "Si", "O", "Si", "O", "O", "Si", "O", "Si", "O", "O", "O", "O", "Si", "O", "Si", "O", "O", "Si", "O", "Si", "O", "O", "O", "O", "Si", "O", "Si", "O", "O", "Si", "O", "Si", "O", "O", "Cd", "Cd", "Cd", "Cd", "Cd", "Cd", "Cd", "Cd", "Cd", "Cd", "Cd", "Cd", "Cd", "Cd", "Cd", "Cd", "Cd", "Cd", "Cd", "Cd", "Cd", "Cd", "Cd", "Cd"], "positions_angstrom": [[-5.527, 2.805, 5.5], [-7.74, 1.498, 6.55], [-0.417, 0.959, 7.697], [-0.844, 4.324, 7.425], [-4.929, 3.761, 6.72], [-5.401, 0.38, 6.678], [-5.673, 2.808, 7.857], [-6.161, 1.785, 6.639], [-1.748, 1.863, 7.692], [-2.122, 3.423, 7.845], [-3.333, 3.756, 6.838], [-7.99, 1.087, 9.103], [-2.543, 3.732, 9.364], [-5.753, 1.016, 10.438], [-7.338, 0.741, 10.53], [-7.6, 4.087, 10.88], [-2.906, 3.867, 10.928], [-3.278, 0.513, 11.217], [-4.184, 2.96, 11.312], [-4.594, 1.408, 11.488], [-8.035, 1.65, 11.67], [-0.061, 3.191, 11.965], [-1.648, 3.438, 11.833], [-5.139, 1.142, 12.988], [-7.954, 3.58, 13.464], [-3.062, 1.027, 14.593], [-4.651, 0.77, 14.48], [-4.976, 4.116, 14.796], [-0.145, 3.861, 14.966], [-0.55, 0.516, 15.144], [-1.448, 2.969, 15.308], [-1.826, 1.418, 15.55], [-5.445, 1.662, 15.566], [-5.702, 3.213, 15.927], [-7.285, 3.499, 15.982], [-2.22, 1.231, 17.097], [-5.086, 3.539, 17.373], [-1.42, 1.294, 19.624], [-2.631, 0.944, 18.627], [-2.994, 4.28, 18.794], [-6.917, 4.208, 19.872], [-7.404, 0.34, 18.664], [-7.686, 2.808, 19.83], [-8.165, 1.294, 19.785], [-3.916, 1.844, 19.027], [-4.331, 3.384, 18.785], [-5.34, 3.916, 19.938], [-7.566, 0.333, 21.01], [-3.071, 5.002, 23.297], [-1.634, 7.449, 23.372], [-5.76, 4.997, 24.427], [-4.478, 7.431, 23.727], [-8.506, 4.978, 23.516], [-7.28, 7.444, 24.429], [-4.16, 6.056, 27.209], [-2.962, 8.507, 26.214], [-7.12, 6.034, 27.206], [-5.658, 8.482, 27.185], [-1.472, 6.055, 26.233], [-8.633, 8.503, 27.276], [-2.914, 5.181, 30.061], [-1.524, 7.629, 30.061], [-5.692, 5.181, 30.061], [-4.303, 7.629, 30.061], [-8.471, 5.181, 30.061], [-7.082, 7.629, 30.061], [-4.303, 5.997, 32.847], [-2.914, 8.445, 32.847], [-7.082, 5.997, 32.847], [-5.692, 8.445, 32.847], [-1.524, 5.997, 32.847], [-8.471, 8.445, 32.847]]}, "notes_on_the_results": {"warnings": ["The face's reconstructions come from short searches, so the film or the bare face may prefer yet another.", "To fit the cell, the film's area is reduced by over 5%. The metal's surface energy is that strained film's. The comparison with measurements used unstrained ones, so it doesn't test this one.", "In every placing that PET-MAD tried, some atom left its layer, so this interface is not abrupt."], "why_null": "Values of work_of_adhesion_J_per_m2, work_to_part_J_per_m2, work_to_part_before_sides_relax_J_per_m2, work_to_part_by_PET_MAD_J_per_m2, given_back_as_sides_relax_J_per_m2, contact_angle_degrees, first_layer_above_highest_ceramic_atom_angstrom, first_layer_to_nearest_ceramic_atom, electron_barrier_with_HSE06_edges_eV and barrier_range_over_the_middle_atoms_eV that aren't known to be sound are left out."}, "run_times": ["search of a film's placings with PET-MAD (72 atoms): 65 s on 16 vCPUs (AMD EPYC).", "r²SCAN+rVV10 relaxation of a slab, 5 runs (24 to 72 atoms): 26 to 190 s each on 16 vCPUs (AMD EPYC, Intel Xeon).", "r²SCAN+rVV10 single point of a bare slab, 2 runs (48 atoms): 50 to 60 s each on 16 vCPUs (Intel Xeon).", "r²SCAN+rVV10 single point of a bare film in the DFT code, 2 runs (24 atoms): 24 to 36 s each on 16 vCPUs (AMD EPYC, Intel Xeon).", "r²SCAN+rVV10 single point of a joined cell, 2 runs (72 atoms): 40 to 84 s each on 16 vCPUs (AMD EPYC, Intel Xeon).", "r²SCAN+rVV10 single point of a crystal (12 atoms): 40 s on 16 vCPUs (Intel Xeon).", "HSE06 single point of a crystal (12 atoms): 16 s on 16 vCPUs (Intel Xeon).", "search of a film's placings with PET-MAD (72 atoms): 53 s on 16 vCPUs (AMD EPYC).", "r²SCAN+rVV10 relaxation of a joined cell (72 atoms): 410 s on 16 vCPUs (AMD EPYC).", "r²SCAN+rVV10 relaxation of a bare slab, 2 runs (48 atoms): 36 to 40 s each on 16 vCPUs (AMD EPYC).", "r²SCAN+rVV10 relaxation of a bare film in the DFT code, 2 runs (24 atoms): 70 to 79 s each on 16 vCPUs (Intel Xeon).", "r²SCAN+rVV10 relaxation of a metal's crystal and slab, 4 runs (2 to 8 atoms): 20 to 78 s each on 16 vCPUs (AMD EPYC, Intel Xeon)."]}